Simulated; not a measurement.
{"formula": "ZnPSeS2", "space_group": "C2/m", "property": "band gap under pressure", "method": {"name": "r²SCAN+rVV10, from cells of slightly less and more volume with the shape and atoms relaxed, at 0 K", "program": "dft", "known_error": "In our tests of r²SCAN on nine mostly stiff crystals without moments, the gap's dE/d ln V was on average 1.0 eV from the measured one and its dE/dP 7 meV per GPa, though a soft crystal's error per GPa can be many times that."}, "notes": ["Its molecules, chains or layers are only weakly bound to one another, so the modulus, and any slope per GPa, is rough.", "The remaining notes are on the crystal's structure and ground state.", "The gap in r²SCAN+rVV10 is typically 20 to 30% too narrow, by our tests."], "values": {"gap_slope_with_pressure_meV_per_GPa": 55.1, "gap_slope_with_log_volume_eV": -1.44, "least_direct_gap_slope_with_log_volume_eV": 1.14, "hydrostatic_bulk_modulus_GPa": 26.1}, "structure": {"cell": {"a": 6.109, "b": 10.396, "c": 6.917, "beta": 106.89}, "sites": [["Zn", "4g", 0, 0.1693, 0], ["P", "4i", 0.4376, 0, 0.8336], ["Se", "4i", 0.2464, 0, 0.2564], ["S", "8j", 0.2442, 0.3345, 0.2394]], "relaxed_in": "r²SCAN+rVV10", "starting_structure": "a calculated one, made by putting other elements into a structure from the Materials Project or the Crystallography Open Database and relaxing it with the learned potential PET-OMat"}, "ground_state": {"method": "r²SCAN+rVV10", "program": "dft", "energy_above_hull_meV_per_atom": 5, "band_gap_eV": 2.16, "magnetic_order": "none"}, "notes_on_the_results": {"notes": ["With 2% less and more volume (steps of 0.02 in ln V), and the shape and atoms relaxed, the pressure changes by +0.57 and −0.47 GPa, which is a bulk modulus of 26.1 GPa. Each 1% of volume changes a by 0.14%, b by 0.14% and c by 0.65%, and the angles too.", "The r²SCAN+rVV10 gap changes by +29 meV when squeezed and by −28 meV when stretched, so dE/d ln V is −1.44 eV and dE/dP is 55.1 meV per GPa.", "The least direct gap changes by −24 meV when squeezed and by +21 meV when stretched, so its dE/d ln V is 1.14 eV and its dE/dP is −43.5 meV per GPa."]}, "run_times": {"this_property": ["r²SCAN+rVV10 relaxation in a fixed cell, 9 runs (10 atoms, 180 k-points): from 7 s (1 step) to 16 s (7 steps) on 16 vCPUs (AMD EPYC), summing to 1.8 min.", "r²SCAN+rVV10 single point with band energies, 3 runs (10 atoms, 48 k-points, bands at 61 k-points): 5 to 7 s each on 16 vCPUs (AMD EPYC), summing to 17 s.", "Together these used 33 vCPU-minutes."]}}